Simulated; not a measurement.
{"formula": "Zn5Al2S8", "space_group": "I-4m2", "property": "phonon spectrum", "method": {"name": "harmonic phonons by finite displacements in r²SCAN", "program": "The DFT code for the forces and phonopy 4.13 for the interpolation, with our own scripts for the force constants and sums", "known_error": "In our tests of r²SCAN on insulators without moments, the highest optical frequency at Γ, without any longitudinal shift, was typically 1.3% from the measured one (91 crystals) and the entropy at 298 K 1.2% (62), with nine in ten within about 6 and 4%, but one soft polar mode was 30% too low."}, "notes": ["The force constants are from frozen waves at 4 distinct wavevectors, on a superlattice that is at least 15 Å across.", "The LO–TO splitting is from Born charges and ε∞ found by perturbation theory with r²SCAN.", "The optical frequencies at Γ are without the shift of the longitudinal modes.", "The sums over the modes are given whether or not the crystal survives to each temperature, and leave out anharmonicity and thermal expansion.", "An instability between the calculated wavevectors could be missed, as could a weak one to a uniform strain.", "The Debye temperature is that of a Debye spectrum with the same mean frequency, and can lie far from the usual one, which rests on the sound waves.", "The dispersion's lines are in the reciprocal axes of the conventional cell, and run from Γ up to the wave that doubles the primitive cell. A point with * is interpolated, which is least sure for the lowest branches, and can make a real mode imaginary. At ζ = 0 the longitudinal modes have their shift for that direction.", "Wavevectors q are in the reciprocal axes of the conventional cell.", "The remaining notes are on the crystal's structure and ground state.", "The gap in r²SCAN is typically 20 to 30% too narrow, by our tests."], "structure": {"cell": {"a": 7.563, "c": 10.525}, "sites": [["Zn", "2a", 0, 0, 0], ["Zn", "8h", 0.2377, 0.7377, 0.25], ["Al", "4f", 0, 0.5, 0.0085], ["S", "8i", 0.2446, 0, 0.6147], ["S", "8i", 0.2554, 0, 0.1247]], "relaxed_in": "r²SCAN", "starting_structure": "a calculated one, made by putting other elements into a structure from the Materials Project or the Crystallography Open Database and relaxing it with the learned potential PET-OMat"}, "values": {"has_imaginary_modes": false, "highest_frequency_cm-1": 501, "optical_frequencies_at_gamma_cm-1": [67, 72, 72, 77, 83, 91, 91, 93, 93, 115, 115, 121, 121, 145, 211, 220, 236, 236, 264, 264, 273, 274, 276, 280, 290, 292, 292, 306, 306, 322, 325, 329, 335, 335, 351, 361, 382, 382, 407, 411, 486, 486], "highest_longitudinal_frequency_at_gamma_cm-1": 501, "frequencies_at_zone_boundary_cm-1": {"q = (1/2, 0, 1/2)": [55, 58, 66, 67, 87, 90, 96, 101, 107, 110, 113, 119, 122, 124, 130, 138, 163, 201, 207, 218, 224, 266, 268, 270, 272, 276, 284, 289, 295, 296, 297, 315, 317, 330, 331, 336, 342, 345, 353, 379, 392, 420, 430, 480, 494], "q = (0, 0, 1)": [71, 78, 78, 86, 92, 92, 104, 107, 107, 112, 115, 120, 120, 139, 139, 144, 157, 195, 208, 218, 218, 265, 271, 271, 275, 277, 281, 291, 291, 298, 298, 304, 306, 322, 340, 340, 343, 343, 356, 379, 379, 431, 456, 478, 478], "q = (1/2, 1/2, 0)": [77, 78, 80, 83, 84, 93, 93, 93, 109, 110, 112, 120, 131, 138, 140, 142, 149, 201, 205, 206, 222, 265, 270, 271, 273, 276, 282, 290, 292, 294, 301, 322, 323, 327, 328, 332, 341, 346, 352, 387, 402, 406, 417, 485, 497]}, "dispersion_cm-1": {"(ζ, 0, 0)": {"ζ = 0": [0, 0, 0, 67, 72, 72, 77, 83, 91, 91, 93, 93, 115, 115, 121, 126, 145, 211, 220, 236, 238, 265, 273, 274, 276, 280, 283, 290, 292, 292, 306, 313, 321, 325, 329, 335, 339, 351, 361, 382, 405, 407, 411, 486, 501], "ζ = 1/2*": [49, 74, 76, 88, 90, 91, 92, 99, 102, 107, 109, 112, 116, 122, 131, 143, 151, 202, 210, 218, 225, 267, 269, 273, 275, 279, 280, 287, 292, 295, 300, 314, 315, 329, 335, 336, 340, 347, 352, 379, 397, 417, 428, 481, 494], "ζ = 1": [71, 78, 78, 86, 92, 92, 104, 107, 107, 112, 115, 120, 120, 139, 139, 144, 157, 195, 208, 218, 218, 265, 271, 271, 275, 277, 281, 291, 291, 298, 298, 304, 306, 322, 340, 340, 343, 343, 356, 379, 379, 431, 456, 478, 478]}, "(ζ, ζ, 0)": {"ζ = 0": [0, 0, 0, 67, 72, 72, 77, 83, 91, 91, 93, 93, 115, 115, 121, 126, 145, 211, 220, 236, 238, 265, 273, 274, 276, 280, 283, 290, 292, 292, 306, 313, 321, 325, 329, 335, 339, 351, 361, 382, 405, 407, 411, 486, 501], "ζ = 1/4*": [47, 50, 75, 78, 78, 83, 88, 90, 98, 100, 102, 105, 123, 124, 126, 132, 147, 209, 211, 226, 230, 267, 271, 272, 275, 276, 284, 288, 290, 292, 304, 317, 322, 329, 330, 332, 339, 349, 353, 388, 403, 406, 414, 485, 499], "ζ = 1/2": [77, 78, 80, 83, 84, 93, 93, 93, 109, 110, 112, 120, 131, 138, 140, 142, 149, 201, 205, 206, 222, 265, 270, 271, 273, 276, 282, 290, 292, 294, 301, 322, 323, 327, 328, 332, 341, 346, 352, 387, 402, 406, 417, 485, 497]}, "(0, 0, ζ)": {"ζ = 0": [0, 0, 0, 67, 72, 72, 77, 84, 91, 91, 93, 93, 115, 115, 121, 121, 147, 216, 220, 236, 236, 265, 265, 273, 276, 280, 290, 292, 292, 300, 306, 306, 321, 325, 329, 335, 335, 351, 361, 382, 382, 411, 453, 486, 486], "ζ = 1/2*": [50, 50, 68, 78, 81, 90, 90, 98, 98, 98, 99, 118, 118, 118, 127, 127, 152, 206, 216, 227, 227, 267, 267, 273, 274, 279, 285, 294, 294, 298, 300, 300, 312, 326, 338, 338, 338, 346, 356, 381, 381, 423, 454, 482, 482], "ζ = 1": [71, 78, 78, 86, 92, 92, 104, 107, 107, 112, 115, 120, 120, 139, 139, 144, 157, 195, 208, 218, 218, 265, 271, 271, 275, 277, 281, 291, 291, 298, 298, 304, 306, 322, 340, 340, 343, 343, 356, 379, 379, 431, 456, 478, 478]}}, "density_of_states": {"bin_width_cm-1": 40, "percent_of_modes": [0, 7, 20, 10, 1, 8, 11, 15, 14, 4, 4, 1, 4]}, "mean_frequency_cm-1": 237, "mean_frequency_by_element_cm-1": {"Zn": 148, "Al": 327, "S": 271}, "debye_temperature_of_the_mean_frequency_K": 455, "widest_gap_cm-1": 32, "branch_groups": [{"branches": 17, "range_cm-1": [0, 163], "kinetic_energy_percent": {"Zn": 65, "S": 28}}, {"branches": 4, "range_cm-1": [195, 238], "kinetic_energy_percent": {"S": 45, "Zn": 29, "Al": 26}}, {"branches": 18, "range_cm-1": [264, 361], "kinetic_energy_percent": {"S": 83, "Zn": 16}}, {"branches": 4, "range_cm-1": [378, 456], "kinetic_energy_percent": {"Al": 57, "S": 43}}, {"branches": 2, "range_cm-1": [478, 501], "kinetic_energy_percent": {"Al": 63, "S": 36}}], "zero_point_energy_meV_per_atom": 44.1, "vibrational_free_energy_meV_per_atom": {"50 K": 44, "100 K": 41, "200 K": 27, "298 K": 3, "600 K": -110, "1000 K": -318}, "vibrational_entropy_J_per_K_mol_atoms": {"50 K": 2.5, "100 K": 8.2, "200 K": 19.0, "298 K": 27.2, "600 K": 43.5, "1000 K": 55.9}, "isochoric_heat_capacity_J_per_K_mol_atoms": {"50 K": 5.2, "100 K": 11.7, "200 K": 19.2, "298 K": 21.9, "600 K": 24.1, "1000 K": 24.6}, "isochoric_specific_heat_at_298_K_J_per_g_K": 0.516, "mean_on_site_force_constant_N_per_m": {"Zn": 112, "Al": 201, "S": 157}, "rms_displacement_along_one_axis_at_298_K_Å": {"Zn": 0.105, "Al": 0.093, "S": 0.093}, "rms_displacement_along_one_axis_at_0_K_Å": {"Zn": 0.048, "Al": 0.052, "S": 0.05}, "rms_displacement_by_axis_at_298_K_Å": {"Zn": {"c": 0.105, "perpendicular to c": 0.104}, "Al": {"c": 0.089, "perpendicular to c": 0.094}, "S": {"c": 0.093, "perpendicular to c": 0.094}}}, "ground_state": {"method": "r²SCAN", "program": "dft", "energy_above_hull_meV_per_atom": 28, "magnetic_order": "none"}, "notes_on_the_results": {"notes": ["The zone's boundary is listed only where a wave doubles the cell. The softest mode there has 57% of its kinetic energy on Zn and 35% on S."]}, "run_times": {"this_property": ["r²SCAN single point, 17 runs (15 atoms, 4×4×4 k-mesh): 17 to 26 s each on 4 vCPUs (AMD EPYC), summing to 7.0 min.", "r²SCAN single point, 45 runs (30 atoms, 32 k-points): 12 to 20 s each on 16 vCPUs (AMD EPYC), summing to 12 min.", "r²SCAN DFPT permittivity and Born charges with their ground state (15 atoms, 75 k-points, further k-points of its own for the field's response): 31 s on 4 vCPUs (Intel Xeon Platinum 8488C).", "phonopy, phonon spectrum and thermal properties from given force constants (15 atoms): 4 s on 4 vCPUs (AMD EPYC).", "phonopy, phonon density of states from given force constants (15 atoms): 2 s on 4 vCPUs (AMD EPYC).", "phonopy, phonon dispersion from given force constants (15 atoms): 1 s on 4 vCPUs (AMD EPYC).", "Together these used 3.7 vCPU-hours."]}}